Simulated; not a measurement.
{"formula": "CrZrTaO6", "space_group": "P4_2nm", "property": "relaxed structure and formation energy", "method": {"name": "r²SCAN+U (U = 1 eV on Cr)", "program": "dft", "known_error": "On oxides and halides with a U in our tests, it missed measured formation enthalpies by 0.03 eV per atom and volumes by 1% on average. Its competing phases and elements may have used any of our builds. Put on one zero, their energies agreed within 0.13 meV per atom in nine of ten, but about one magnetic run in fifty ended in another state."}, "notes": ["A learned potential took the relaxation's first steps, and DFT finished it. No distortion of lower symmetry was looked for, except any that an order of spins or orbitals brings, so the crystal may be unstable against one.", "The values with spin–orbit coupling rest on a further run, with no atom moved and the spins started along c. All the others leave it out.", "The hull is built from a list of measured and predicted phases of these elements, in the same method. Most of those were relaxed by a learned potential and then loosely by DFT, which in a few left the potential's cell as it was.", "The energies of the metals with a U, and of O₂, F₂ and Cl₂, each have a shift that is fitted to measured formation enthalpies.", "A label such as O1 counts that element's sites, in the structure's order.", "Our list of phases has no other structure of this formula, so none was compared.", "Its gap is called direct or indirect in the zone of the magnetic cell, which is twice as large as the crystal's primitive cell and folds its bands.", "In our tests on oxides, the gap in r²SCAN with a U missed measured ones by 0.5 eV on average, and was about as often too wide as too narrow.", "r²SCAN+U can choose the wrong magnetic order, or give one to a crystal that really has none."], "values": {"formation_energy_eV_per_atom": -3.165, "energy_above_hull_meV_per_atom": 32, "band_gap_eV": 2.67, "gap_is_direct": false, "least_direct_gap_eV": 2.82, "density_g_per_cm3": 6.72, "volume_Å3_per_atom": 11.53, "magnetic_order": "antiferromagnetic", "kind_of_order_is_decided_in_this_method": true, "net_moment_μB_per_formula_unit": 0.0, "formation_energy_with_spin_orbit_eV_per_atom": -3.163, "band_gap_with_spin_orbit_eV": 2.66, "dimensions_of_bonding": 3, "is_polar": true, "nearest_neighbours_Å": {"Ta–O": 1.97, "Cr–O": 2.0, "Zr–O": 2.07}, "neighbours": {"Cr": "6 O (2 at 2.00 and 4 at 2.01 Å) [CrO₆ octahedron, angles 78 to 99°]", "Zr": "6 O (2 at 2.07, 2 at 2.09 and 2 at 2.13 Å) [ZrO₆ octahedron, angles 77 to 101°]", "Ta": "6 O (2 at 1.97 and 4 at 2.00 Å) [TaO₆ octahedron, angles 78 to 99°]", "O1": "1 Cr at 2.00 Å, 1 Ta at 2.00 Å and 1 Zr at 2.09 Å", "O2": "1 Ta at 1.97 Å, 1 Cr at 2.01 Å and 1 Zr at 2.13 Å", "O3": "1 Ta at 2.00 Å, 1 Cr at 2.01 Å and 1 Zr at 2.07 Å"}, "shortest_distances_of_other_pairs_Å": {"Cr–Zr": 3.08, "Cr–Ta": 3.11, "Zr–Ta": 3.12}, "lowest_mixture_of_other_formulas": [{"formula": "CrTaO4", "space_group": "I4_1md", "share_of_atoms": 0.667, "formation_energy_eV_per_atom": -2.875, "structure_is_from": "the Materials Project"}, {"formula": "ZrO2", "space_group": "P2_1/c", "share_of_atoms": 0.333, "formation_energy_eV_per_atom": -3.841, "structure_is_from": "the Materials Project"}], "energy_above_that_mixture_meV_per_atom": 32}, "structure": {"cell": {"a": 4.723, "c": 9.304}, "sites": [["Cr", "2a", 0, 0, 0], ["Zr", "2a", 0, 0, 0.3306], ["Ta", "2a", 0, 0, 0.6658], ["O", "4c", 0.1876, 0.1876, 0.833], ["O", "4c", 0.1988, 0.1988, 0.5095], ["O", "4c", 0.2008, 0.2008, 0.161]], "relaxed_in": "r²SCAN+U (U = 1 eV on Cr)", "before_relaxation": {"source": "a calculated one from the Alexandria database", "space_group": "P4_2nm", "cell": {"a": 4.788, "c": 9.408}, "sites": [["Cr", "2a", 0, 0, 0], ["Zr", "2a", 0, 0, 0.3305], ["Ta", "2a", 0, 0, 0.6657], ["O", "4c", 0.1875, 0.1875, 0.8319], ["O", "4c", 0.1977, 0.1977, 0.51], ["O", "4c", 0.2016, 0.2016, 0.1621]]}}, "notes_on_the_results": {"notes": ["Through its 6 O, Cr shares edges with 1 Zr and 1 Ta, and corners with 4 Zr and 4 Ta. Through its 6 O, Zr shares edges with 1 Cr and 1 Ta, and corners with 4 Cr and 4 Ta. Through its 6 O, Ta shares edges with 1 Cr and 1 Zr, and corners with 4 Cr and 4 Zr.", "The formation energy is relative to Cr's fitted energy, ω-Zr (not its usual form), bcc Ta and O₂'s fitted energy.", "Occupations of the d shells' natural orbitals, out of 1 for each spin, with U = 1 eV on Cr: Cr, majority 0.98 × 2, 0.97, 0.30, 0.28 and minority 0.24, 0.22, 0.09, 0.08, 0.07."]}, "run_times": {"relaxation_and_ground_state": ["The learned potential PET-OMat, first guess at the structure, which DFT may not use (18 atoms): 12 s on 4 vCPUs (AMD EPYC).", "r²SCAN+U single point, 8 runs: from 15 s (18 atoms, 75 k-points, light settings) to 58 s (18 atoms, 192 k-points, spin-polarised) on 4 vCPUs (AMD EPYC), summing to 4.4 min.", "r²SCAN+U single point, 5 runs (spin-polarised): from 19 s (36 atoms, 32 k-points, light settings) to 41 s (36 atoms, 96 k-points) on 16 vCPUs (AMD EPYC), summing to 2.0 min.", "r²SCAN+U relaxation (18 atoms, 75 k-points, spin-polarised, 6 steps): 14 s on 16 vCPUs (AMD EPYC).", "r²SCAN+U single point with band energies, 4 runs (36 atoms, spin-polarised): from 27 s (24 k-points, bands at 16 k-points) to 1.8 min (96 k-points, bands at 25 k-points) on 16 vCPUs (AMD EPYC), summing to 4.7 min.", "r²SCAN+U+SOC single point with band energies (36 atoms, 24 k-points, bands at 16 k-points): 4.9 min on 16 vCPUs (AMD EPYC).", "Together these used 3.5 vCPU-hours."]}}